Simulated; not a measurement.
{"formula": "AgZn4", "space_group": "Immm", "property": "Bader charges", "method": {"name": "r²SCAN, with Bader's analysis of the density", "program": "our DFT code", "known_error": "In our tests on over 100 crystals, our DFT code's and VASP's mean charges of an element differed by 0.01 e in the median, and by about 0.3 e at most, in perchlorates, where our DFT code's match a calculation with all the electrons."}, "notes": ["Sites are numbered by element in the order of the structure's list, and are given only where an element's atoms differ by 0.05 e or more.", "A Bader charge is not an oxidation state: in a salt it's usually smaller, and in an alloy it also counts how the atoms share the space.", "Our own script averages the atoms' charges, and gives any maximum of the density on a bond between two like atoms of a non-metal or metalloid to those atoms.", "Electrons between the atoms, as in an electride, count as an atom's unless the density has a maximum there."], "values": {"mean_charges_e": {"Ag": -0.32, "Zn": 0.08}, "charges_of_unlike_sites_e": {"Zn1": 0.04, "Zn2": 0.12}, "mean_basin_volumes_Å3": {"Ag": 17.7, "Zn": 14.1}}, "structure": {"cell": {"a": 2.922, "b": 3.766, "c": 13.466}, "sites": [["Ag", "2a", 0, 0, 0], ["Zn", "4i", 0, 0, 0.2018], ["Zn", "4i", 0, 0, 0.3961]], "relaxed_in": "r²SCAN", "starting_structure": "a calculated one from the Alexandria database"}, "ground_state": {"method": "r²SCAN", "program": "our DFT code", "energy_above_hull_meV_per_atom": 39, "magnetic_order": "none"}, "run_times": {"this_property": ["Our DFT code, r²SCAN single point with Bader charges (5 atoms, 1,280 k-points): 25 s on 4 vCPUs (AMD EPYC)."]}}